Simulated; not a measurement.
{"formula": "Na2PbCl6", "space_group": "R-3", "property": "band gap", "method": {"name": "HSE06, without phonons or spin–orbit coupling, but for the values that name the coupling", "program": "dft", "known_error": "In our tests on 150 semiconductors to which it gave 1 to 4 eV, HSE06 missed the measured gap by 0.3 eV on average, and was up to about 1 eV too narrow in ionic ones."}, "notes": ["The change that spin–orbit coupling makes to the gap is from HSE06 made self-consistent with it."], "values": {"band_gap_eV": 2.91, "gap_type": "direct", "valence_top_at": "Γ", "conduction_bottom_at": "Γ", "least_direct_gap_eV": 2.91, "band_gap_with_spin_orbit_eV": 2.93, "least_direct_gap_with_spin_orbit_eV": 2.93}, "structure": {"cell": {"a": 6.847, "c": 17.263}, "sites": [["Na", "6c", 0, 0, 0.3221], ["Pb", "3a", 0, 0, 0], ["Cl", "18f", 0.0213, 0.317, 0.0838]], "relaxed_in": "r²SCAN+rVV10", "starting_structure": "a calculated one, made by putting other elements into a structure from the Materials Project or the Crystallography Open Database and relaxing it with the learned potential PET-OMat"}, "ground_state": {"method": "r²SCAN+rVV10", "program": "dft", "energy_above_hull_meV_per_atom": 21, "band_gap_eV": 2.1, "band_gap_with_spin_orbit_eV": 2.12, "magnetic_order": "none"}, "run_times": {"this_property": ["HSE06 single point with band energies (9 atoms, 50 k-points, bands at 2 k-points): 14 s on 16 vCPUs (AMD EPYC).", "HSE06 single point (9 atoms, 16 k-points): 4 s on 16 vCPUs (AMD EPYC 9R45).", "HSE06+SOC single point (9 atoms, 16 k-points): 26 s on 16 vCPUs (AMD EPYC).", "Together these used 12 vCPU-minutes."]}}